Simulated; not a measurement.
{"formula": "CdGe0.125Si0.875P2", "space_group": "I-42d", "property": "random alloy", "of": {"alloy": "CdGe1-xSixP2", "x": 0.875}, "method": {"name": "r²SCAN on a special quasirandom cell of 128 atoms, at 0 K and without the entropy of mixing; the gap is HSE06's without spin–orbit coupling, self-consistent on one k-point, plus what a dense mesh adds in the end members, and with degenerate band edges averaged", "program": "The DFT code, and icet 4.0 for the arrangement", "known_error": "In our tests on 14 alloys of tetrahedral semiconductors, the gap (with spin–orbit coupling, where that was calculated) was on average 0.2 eV narrower than the measured one (mostly at low temperature); and six alloys' interaction parameters lay on average 0.03 eV from those fitted to phase diagrams, usually above."}, "notes": ["In our tests two codes' mixing energies differed by up to 1.3 meV per atom, which here would be 0.05 eV in the interaction parameter.", "The cell holds only 4 Ge atoms, so it is a rough stand-in for a random alloy, above all for the bowing.", "The distances are means over each shared site's 4 nearest atoms.", "The formation energy is relative to hcp Cd, diamond Ge, diamond Si and black P (measured enthalpies usually start from red P or else from white P, which lies higher)."], "structure": {"cell": {"a": 5.703, "c": 10.523}, "sites": [["Cd", "4a", 0, 0, 0], [{"Ge": 0.125, "Si": 0.875}, "4b", 0, 0, 0.5], ["P", "8d", 0.2946, 0.25, 0.125]], "relaxed_in": "r²SCAN", "starting_structure": "one between the relaxed CdGeP2 and CdSiP2, both begun in the structure of CdGeP2, which is a measured one from the Crystallography Open Database"}, "values": {"band_gap_eV": 2.0, "band_gap_with_spin_orbit_eV": 2.0, "gap_type": "direct", "valence_top_at": "Γ", "conduction_bottom_at": "Γ", "bowing_at_this_x_eV": 0.11, "end_members_gaps_in_this_structure_eV": {"CdGeP2": 1.67, "CdSiP2": 2.01}, "mixing_energy_meV_per_atom": 0.5, "interaction_parameter_eV_per_shared_site": 0.018, "formation_energy_eV_per_atom": -0.275, "density_g_per_cm3": 4.04, "volume_Å3_per_atom": 21.39, "volume_above_vegards_law_percent": 0.0, "mean_nearest_neighbour_distances_Å": {"Ge–P": 2.33, "Si–P": 2.26}}, "ground_state": {"method": "r²SCAN", "program": "dft", "energy_above_hull_meV_per_atom": 0}, "notes_on_the_results": {"notes": ["Two conduction states at Γ cross in this series. One is zinc blende's s-like state, which is the lower of the two in CdGeP2. The cations' order folds the other to Γ from zinc blende's zone boundary, and it's the lower in CdSiP2, whose least gap needn't be at Γ. This cell's edge is the folded one, by an unfolding of its semilocal levels onto zinc blende, with the shift that HSE06 gives them in the end members. So its gap at Γ is direct only by folding, and probably absorbs light weakly. The bowing is taken between the end members' HSE06 gaps to that same state, which are 2.05 eV in CdGeP2 and 2.01 in CdSiP2.", "The structure is the supercell's average, in CdGeP2's symmetry, and the atoms lie up to 0.08 Å from its sites. A learned potential took the relaxation's first steps, and DFT finished it."]}, "run_times": {"this_property": ["r²SCAN single point, 3 runs (8 atoms): from 6 s (75 k-points, spin-polarised) to 13 s (128 k-points) on 4 vCPUs (AMD EPYC), summing to 25 s.", "r²SCAN relaxation (8 atoms, 75 k-points, 4 steps): 6 s on 4 vCPUs (AMD EPYC).", "r²SCAN single point with band energies, 2 runs (8 atoms, 75 k-points): 4 s (bands at 3 k-points) and 6 s (bands at 38 k-points) on 4 vCPUs (AMD EPYC).", "The learned potential PET-MAD, first guess at the structure, which DFT may not use (8 atoms): 18 s on 4 vCPUs (AMD EPYC).", "r²SCAN single point, 3 runs (8 atoms): from 7 s (75 k-points, spin-polarised) to 9 s (245 k-points) on 4 vCPUs (AMD EPYC), summing to 24 s.", "r²SCAN relaxation (8 atoms, 75 k-points, 4 steps): 8 s on 4 vCPUs (AMD EPYC).", "r²SCAN relaxation (128 atoms, 2×2×2 k-mesh, 4 steps): 2.3 min on 16 vCPUs (AMD EPYC).", "r²SCAN single point with band energies, 4 runs (8 atoms): from 4 s (16 k-points, bands at 4 k-points) to 9 s (75 k-points, bands at 38 k-points) on 4 vCPUs (AMD EPYC), summing to 25 s.", "r²SCAN single point with band energies (128 atoms, 1 k-point, bands at 1 k-point): 21 s on 16 vCPUs (AMD EPYC).", "The learned potential PET-MAD, relaxations of the shaken end members, with the choice of their supercell (128 atoms): 70 s on 4 vCPUs (Intel Xeon).", "HSE06 single point with band energies, 4 runs (8 atoms, bands at 4 k-points): from 17 s (75 k-points) to 19 s (16 k-points) on 16 vCPUs (AMD EPYC), summing to 72 s.", "icet and the learned potential PET-MAD, search for a special quasirandom structure, and its relaxation to start DFT from (128 atoms): 68 s on 4 vCPUs (Intel Xeon).", "r²SCAN+SOC single point with band energies, 2 runs (8 atoms, 16 k-points, bands at 4 k-points): 9 to 13 s each on 4 vCPUs (AMD EPYC).", "HSE06 single point with unfolded bands (128 atoms, 1 k-point, bands at 1 k-point): 17 min on 32 vCPUs (AMD EPYC).", "HSE06 single point with unfolded bands, 2 runs (8 atoms, 16 k-points, bands at 2 k-points): 1.9 to 2.0 min each on 16 vCPUs (Intel Xeon).", "r²SCAN single point with unfolded bands, 3 runs (bands at 2 k-points): from 7 s (8 atoms, 16 k-points) to 6.2 min (128 atoms, 1 k-point) on 16 vCPUs (Intel Xeon), summing to 6.5 min.", "Together these used 13 vCPU-hours.", "Its runs, timed or not, include those on its pure end members."]}}